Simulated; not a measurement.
{"material": "amorphous SiO₂/largely crystalline HfO₂ with an oxide layer of 75% Al and 25% V", "family": "dipole layers between amorphous silica and largely crystalline hafnia", "design": {"dopant": "V", "codopant": "Al", "share": 75}, "added_cations_1e14_per_cm2": {"Al": 5.44, "V": 1.81}, "method": "Learned potentials made this structure. NEP89 quenched the two films, and PET-MAD relaxed them, and then, with every mass set to 25 u, melted the middle of the stack at 5000 K, held it at 3200 K for 4.5 ps, cooled it to 1400 K in 9 ps and then to 100 K, and relaxed it. r²SCAN at 500 eV (PAW, Γ point, dipole correction) then relaxed it for up to 12 steps, towards 0.12 eV/Å. Atoms tagged 0 stayed where the potentials put them, and those tagged 2 moved as one body. The undoped stacks' and crystalline oxides' values were calculated beforehand in the DFT code, with the same PAW files. A threshold shift is the vacuum step of a blank, which is the same stack with a layer of HfO₂, less this stack's.", "check_against_measurements": "This method missed its check: for six elements, differences between mean shifts were 0.32 V off, where 0.25 was allowed and predicting no change gives 0.44. That supports a large change's direction, and not its size. The other quantities are unchecked. Measured with Al alone, in other stacks: +40 mV for each 10¹⁴/cm² (Suarez-Segovia et al., IEEE Electron Device Letters), and +0.12 V for 0.56 nm of its oxide (Zheng et al., IEEE Transactions on Electron Devices, 2022). No measured shift was compared for V.", "limits": "There is no silicon channel, gate metal or fixed charge, and the layer was put at the interface by hand. The potentials have no explicit long-range electrostatics. PET-MAD's energies favour large dipoles more than r²SCAN's do, so it probably exaggerates differences between layers. The slab's free faces can set its gap. The melt's height is fixed by an assumed volume for each oxide, which the added thickness mostly repeats.", "note": "This is one small glass. Its step scatters from glass to glass by 0.6 to 1.2 V, depending on the layer, so only the mean of many is a prediction. A state's shares are as the DFT code divides it among the atoms, and another division would give other shares.", "zero_of_the_shifts": "The blank only adds HfO₂ to HfO₂, which should shift nothing, yet its vacuum step lies 0.26 ± 0.05 V from that of the stack with no layer, for an unknown cause. So the zero of these shifts is unsure by about that much, and those from the blank were mostly more negative than the measured ones.", "threshold_shift_of_all_cells_V": {"mean": 0.284, "standard_error": 0.077, "cells": 127, "mean_from_the_stack_with_no_layer": 0.555}, "r2SCAN": {"vacuum_step_hafnia_less_silica_eV": -1.348, "slab_gap_eV": 2.982, "highest_filled_state_shares": {"O": 0.95, "Si": 0.0, "Hf": 0.04, "Al": 0.0, "V": 0.0}, "lowest_empty_state_shares": {"O": 0.24, "Si": 0.0, "Hf": 0.03, "Al": 0.01, "V": 0.72}, "threshold_shift_V": 0.6, "largest_force_left_eV_per_angstrom": 1.278, "dopants": {"Al": {"effective_coordination_number": 4.41, "oxygen_bond_angstrom": 1.809, "share_of_its_oxygens_on_Si": 0.25, "share_of_its_oxygens_on_Hf": 0.67}, "V": {"effective_coordination_number": 3.69, "oxygen_bond_angstrom": 1.698, "share_of_its_oxygens_on_Si": 0.0, "share_of_its_oxygens_on_Hf": 0.43}}, "Si_O_Si_bridges": 43, "oxygens_on_one_Si": 10, "O_O_bonds": 0}, "structure_from_the_learned_potentials": {"cell_angstrom": [10.5, 10.5, 29.0], "elements": "O Si Si O Si Si O O O O O O O O Si Si O Si O O Si O Si O O O O O O O O O Si Si Si Si O Si O O O O O O O O O Si Si Si O O Si O Si Si Si O O Si O Si O O O O O O O O Si O O O O Hf O Hf Hf O O Hf O O Hf O O O O O O O O O Hf O O O O Hf Hf O Hf Hf Hf O O Hf O Hf O O Hf Hf Hf O Hf O Hf Hf O Hf O O O O O O O O O O O O Hf O O Hf O O Hf Hf O O O Al O O Al O Al O O V V O O O Al O Al O Al O O O", "tags": "0011110101001001111010101000011110000011100111111000010001011110000010012121122121112112222211121212122112222122222112121111111221211112222112121111111111111111111111", "positions_angstrom": [[3.792, 8.636, 7.74], [7.759, 6.128, 6.007], [9.751, 1.166, 9.572], [8.201, 8.006, 13.746], [0.171, 8.672, 9.068], [1.932, 8.668, 11.637], [2.529, 9.743, 5.811], [4.212, 5.114, 9.95], [0.84, 8.974, 7.614], [9.702, 7.39, 9.013], [9.82, 1.981, 8.143], [0.315, 0.647, 6.123], [1.415, 8.426, 10.105], [5.934, 2.507, 5.717], [5.158, 8.145, 8.481], [5.598, 2.186, 11.48], [6.76, 2.038, 12.546], [3.096, 1.502, 9.05], [4.273, 3.047, 11.704], [5.305, 6.587, 8.099], [8.645, 5.325, 11.534], [7.894, 6.068, 7.618], [3.296, 3.999, 10.716], [7.062, 10.428, 5.671], [6.228, 2.765, 10.057], [6.581, 5.103, 5.559], [7.075, 1.338, 7.869], [5.059, 8.904, 5.434], [7.426, 7.683, 5.598], [5.202, 8.556, 10.008], [3.532, 9.145, 11.888], [5.521, 0.572, 10.739], [8.339, 2.224, 12.1], [0.003, 4.905, 6.146], [1.467, 10.311, 6.896], [2.9, 5.617, 5.94], [6.392, 8.9, 7.739], [5.436, 4.038, 6.024], [8.605, 3.785, 12.088], [5.964, 9.037, 12.479], [8.511, 1.51, 10.6], [0.161, 3.307, 5.993], [8.515, 2.015, 5.82], [7.301, 6.15, 11.894], [1.142, 10.036, 12.068], [0.518, 1.656, 10.433], [2.851, 3.041, 9.448], [9.498, 1.345, 14.828], [6.051, 1.519, 9.081], [7.073, 1.446, 6.25], [10.377, 5.223, 7.745], [4.625, 1.343, 8.448], [3.629, 8.592, 6.104], [8.711, 5.088, 9.9], [6.535, 8.962, 6.1], [9.963, 1.967, 6.522], [4.356, 5.309, 8.364], [1.91, 1.954, 12.6], [9.2, 5.596, 5.425], [1.579, 0.959, 11.413], [2.879, 0.673, 10.429], [5.006, 9.494, 11.286], [9.817, 10.046, 9.394], [1.372, 5.433, 5.472], [4.016, 4.548, 5.353], [2.956, 5.472, 7.565], [5.168, 4.098, 7.639], [2.117, 0.875, 7.969], [8.469, 2.233, 15.693], [3.246, 7.139, 5.532], [9.157, 5.873, 8.598], [4.347, 0.6, 13.752], [4.347, 7.52, 23.647], [1.474, 5.075, 14.08], [0.85, 10.334, 23.602], [6.049, 10.424, 19.517], [4.632, 6.192, 19.018], [0.849, 3.714, 22.112], [4.35, 8.966, 22.125], [7.674, 1.034, 18.946], [6.101, 5.129, 21.631], [3.935, 7.917, 18.284], [9.965, 1.299, 17.752], [0.607, 1.492, 15.163], [4.348, 3.713, 22.114], [8.017, 8.15, 16.592], [3.062, 3.113, 15.193], [6.101, 10.379, 21.641], [0.848, 5.079, 23.587], [7.847, 10.333, 23.602], [7.851, 5.08, 23.587], [2.599, 5.128, 21.631], [10.064, 6.776, 19.026], [9.424, 10.252, 15.298], [2.603, 0.237, 19.439], [7.846, 2.276, 23.643], [6.463, 3.628, 17.8], [7.846, 7.52, 23.646], [6.384, 9.51, 15.24], [6.098, 6.375, 23.217], [4.521, 9.265, 14.419], [4.347, 2.274, 23.645], [0.849, 8.967, 22.127], [0.865, 2.938, 18.242], [8.122, 2.622, 17.634], [2.6, 2.599, 21.83], [9.599, 7.853, 21.836], [7.849, 8.966, 22.126], [9.598, 10.379, 21.646], [6.147, 4.752, 19.377], [6.098, 7.852, 21.834], [2.598, 10.38, 21.643], [9.598, 6.374, 23.217], [9.597, 1.132, 23.226], [2.598, 6.375, 23.217], [0.829, 9.251, 20.086], [8.378, 7.823, 18.521], [0.849, 2.276, 23.642], [9.727, 0.173, 19.49], [6.098, 1.128, 23.224], [4.136, 9.092, 19.932], [2.619, 1.417, 14.328], [4.367, 8.492, 16.342], [7.91, 3.848, 20.085], [2.215, 6.878, 18.79], [6.092, 8.781, 18.271], [10.119, 9.183, 17.957], [9.598, 2.6, 21.832], [4.353, 10.332, 23.599], [3.308, 5.817, 15.964], [4.35, 5.079, 23.588], [7.677, 6.147, 19.224], [0.834, 4.21, 19.934], [2.034, 1.21, 17.599], [0.922, 10.415, 16.598], [9.6, 5.128, 21.63], [6.097, 2.6, 21.831], [7.847, 3.715, 22.113], [2.599, 7.854, 21.835], [4.417, 3.875, 20.077], [2.841, 5.056, 19.508], [2.599, 1.13, 23.225], [8.083, 9.207, 19.962], [0.849, 7.52, 23.646], [0.771, 4.033, 16.377], [1.168, 5.772, 12.469], [1.808, 7.399, 12.555], [0.892, 1.371, 19.848], [0.867, 8.023, 18.796], [5.281, 7.195, 14.0], [6.197, 8.282, 16.558], [9.499, 3.945, 18.19], [10.018, 5.945, 12.038], [2.117, 4.509, 15.518], [4.99, 5.944, 15.315], [5.512, 4.564, 14.769], [2.622, 3.854, 18.041], [2.402, 10.039, 15.182], [9.348, 5.08, 19.658], [9.227, 1.479, 13.226], [6.816, 7.451, 12.934], [2.119, 4.698, 11.471], [8.168, 9.049, 15.053], [2.193, 9.214, 17.969], [6.004, 6.479, 16.604], [4.459, 0.984, 19.195]]}, "structure_after_r2SCAN": {"cell_angstrom": [10.5, 10.5, 29.0], "elements": "O Si Si O Si Si O O O O O O O O Si Si O Si O O Si O Si O O O O O O O O O Si Si Si Si O Si O O O O O O O O O Si Si Si O O Si O Si Si Si O O Si O Si O O O O O O O O Si O O O O Hf O Hf Hf O O Hf O O Hf O O O O O O O O O Hf O O O O Hf Hf O Hf Hf Hf O O Hf O Hf O O Hf Hf Hf O Hf O Hf Hf O Hf O O O O O O O O O O O O Hf O O Hf O O Hf Hf O O O Al O O Al O Al O O V V O O O Al O Al O Al O O O", "tags": "0011110101001001111010101000011110000011100111111000010001011110000010012121122121112112222211121212122112222122222112121111111221211112222112121111111111111111111111", "positions_angstrom": [[3.792, 8.636, 7.74], [7.759, 6.128, 6.007], [9.783, 1.153, 9.548], [8.676, 8.41, 13.492], [0.167, 8.68, 9.068], [2.026, 8.718, 11.612], [2.529, 9.743, 5.811], [4.3, 5.081, 9.95], [0.84, 8.974, 7.614], [9.717, 7.382, 9.031], [9.82, 1.981, 8.143], [0.315, 0.647, 6.123], [1.425, 8.498, 10.104], [5.934, 2.507, 5.717], [5.158, 8.145, 8.481], [5.608, 1.89, 11.764], [7.003, 1.875, 12.606], [3.12, 1.496, 9.043], [4.373, 3.021, 11.835], [5.305, 6.587, 8.099], [8.75, 5.354, 11.516], [7.894, 6.068, 7.618], [3.452, 3.957, 10.776], [7.062, 10.428, 5.671], [6.205, 2.624, 10.254], [6.581, 5.103, 5.559], [7.075, 1.338, 7.869], [5.059, 8.904, 5.434], [7.426, 7.683, 5.598], [5.268, 8.406, 10.025], [3.644, 9.123, 11.829], [5.631, 0.438, 10.625], [8.49, 2.291, 12.112], [0.003, 4.905, 6.146], [1.467, 10.311, 6.896], [2.9, 5.617, 5.94], [6.392, 8.9, 7.739], [5.436, 4.038, 6.024], [8.535, 3.873, 12.132], [6.171, 9.155, 12.383], [8.653, 1.588, 10.626], [0.161, 3.307, 5.993], [8.515, 2.015, 5.82], [7.533, 6.349, 11.894], [1.276, 10.085, 12.115], [0.626, 1.584, 10.3], [2.914, 3.015, 9.53], [10.163, 1.632, 14.708], [6.049, 1.51, 9.137], [7.073, 1.446, 6.25], [10.377, 5.223, 7.745], [4.625, 1.343, 8.448], [3.629, 8.592, 6.104], [8.74, 5.074, 9.898], [6.535, 8.962, 6.1], [9.963, 1.967, 6.522], [4.356, 5.309, 8.364], [1.961, 2.087, 12.405], [9.2, 5.596, 5.425], [1.648, 0.958, 11.34], [2.963, 0.623, 10.405], [5.098, 9.447, 11.211], [9.774, 10.03, 9.382], [1.372, 5.433, 5.472], [4.016, 4.548, 5.353], [2.956, 5.472, 7.565], [5.168, 4.098, 7.639], [2.117, 0.875, 7.969], [9.298, 2.584, 15.682], [3.246, 7.139, 5.532], [9.157, 5.873, 8.598], [4.855, 0.906, 12.965], [5.271, 7.974, 23.6], [1.731, 5.332, 14.087], [1.773, 10.788, 23.555], [6.96, 10.871, 19.468], [5.507, 6.66, 19.082], [1.773, 4.169, 22.065], [5.273, 9.42, 22.078], [8.603, 1.478, 18.926], [7.025, 5.584, 21.584], [4.811, 8.34, 18.246], [10.906, 1.677, 17.684], [1.322, 1.752, 14.958], [5.272, 4.168, 22.068], [8.742, 8.482, 16.388], [3.72, 3.498, 14.73], [7.024, 10.834, 21.594], [1.772, 5.534, 23.54], [8.77, 10.788, 23.555], [8.775, 5.535, 23.54], [3.523, 5.582, 21.584], [10.92, 7.213, 18.921], [10.092, 10.563, 15.181], [3.522, 0.651, 19.4], [8.77, 2.73, 23.596], [7.396, 4.083, 17.756], [8.77, 7.975, 23.599], [7.09, 9.974, 15.089], [7.021, 6.83, 23.17], [5.232, 9.708, 14.35], [5.27, 2.728, 23.598], [1.773, 9.422, 22.081], [1.793, 3.346, 18.285], [9.033, 3.06, 17.606], [3.523, 3.054, 21.783], [10.523, 8.307, 21.789], [8.772, 9.421, 22.079], [10.521, 10.834, 21.599], [7.044, 5.217, 19.332], [7.021, 8.307, 21.787], [3.522, 10.835, 21.596], [10.522, 6.829, 23.17], [10.521, 1.587, 23.179], [3.522, 6.83, 23.17], [1.715, 9.656, 20.02], [9.23, 8.278, 18.353], [1.772, 2.73, 23.595], [10.623, 0.566, 19.452], [7.022, 1.583, 23.177], [5.05, 9.531, 19.876], [3.199, 1.836, 13.872], [5.121, 8.98, 16.29], [8.816, 4.34, 20.039], [3.094, 7.305, 18.717], [6.988, 9.291, 18.151], [10.993, 9.591, 17.854], [10.521, 3.055, 21.785], [5.276, 10.786, 23.552], [3.876, 6.109, 15.784], [5.273, 5.534, 23.541], [8.546, 6.637, 19.127], [1.761, 4.648, 19.929], [2.954, 1.632, 17.561], [1.808, 10.922, 16.569], [10.523, 5.582, 21.583], [7.02, 3.055, 21.784], [8.771, 4.169, 22.066], [3.523, 8.308, 21.788], [5.338, 4.312, 20.029], [3.747, 5.494, 19.486], [3.522, 1.585, 23.178], [8.987, 9.616, 19.88], [1.772, 7.974, 23.599], [1.622, 4.135, 16.34], [1.324, 5.824, 12.416], [1.863, 7.462, 12.524], [1.794, 1.765, 19.817], [1.738, 8.444, 18.71], [5.87, 7.596, 14.122], [6.943, 8.726, 16.452], [10.428, 4.365, 18.183], [10.178, 5.863, 11.982], [2.73, 4.797, 15.307], [5.616, 6.312, 15.372], [6.264, 4.984, 14.838], [3.519, 4.26, 18.049], [3.403, 10.624, 15.013], [10.228, 5.553, 19.598], [9.621, 1.729, 13.166], [7.249, 7.733, 12.858], [2.306, 4.721, 11.53], [8.861, 9.39, 14.84], [3.07, 9.653, 17.908], [6.554, 6.936, 16.704], [5.372, 1.422, 19.163]]}, "run_times": ["melt and quench of 2 cells with the learned potential PET-MAD, 64 runs (166 atoms): 2,394 to 5,449 s each on 4 vCPUs (AMD EPYC, Intel Xeon).", "r²SCAN relaxation, 128 runs (166 atoms): 111 to 646 s each on 16 vCPUs (AMD EPYC, Intel Xeon).", "HSE06 single point, 4 runs (166 atoms): 408 to 1,117 s each on 16 vCPUs (AMD EPYC, Intel Xeon)."]}